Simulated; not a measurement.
{"formula": "Y4Al2O9", "space_group": "P2_1/c", "property": "spin–orbit splittings at the band edges", "method": {"name": "r²SCAN with spin–orbit coupling", "program": "dft", "known_error": "In our tests on 11 semiconductors with no atom heavier than tellurium, r²SCAN's split-off energies were typically 5% under the measured ones (in Carrier and Wei, arXiv:cond-mat/0403409), while its gaps are usually too narrow, and its spin splittings have had only one test against measurement (Sakano et al., arXiv:1205.3005)."}, "notes": ["The bands, and so the gap, were made self-consistent with spin–orbit coupling, with no atom moved.", "The crystal has an inversion, which with time reversal keeps every level twofold, so no band's spins are split.", "Coordinates of k are in the reciprocal axes of the conventional cell.", "The remaining notes are on the crystal's structure and ground state.", "The gap in r²SCAN is typically 20 to 30% too narrow, by our tests."], "values": {"r²SCAN_gap_without_the_coupling_eV": 5.15, "r²SCAN_gap_with_the_coupling_eV": 5.15, "valence_top_at": "near k = (0.37, 0, −0.5)", "conduction_bottom_at": "Γ", "valence_spin_splitting_meV": 0, "valence_spin_splitting_coefficient_α_eV_Å": 0, "conduction_spin_splitting_meV": 0, "conduction_spin_splitting_coefficient_α_eV_Å": 0}, "structure": {"cell": {"a": 7.347, "b": 10.415, "c": 11.135, "beta": 108.35}, "sites": [["Y", "4e", 0.0852, 0.117, 0.4117], ["Y", "4e", 0.2321, 0.6118, 0.7131], ["Y", "4e", 0.2764, 0.0941, 0.8051], ["Y", "4e", 0.4092, 0.6326, 0.0587], ["Al", "4e", 0.0883, 0.6801, 0.3842], ["Al", "4e", 0.4551, 0.1748, 0.1243], ["O", "4e", 0.0258, 0.5244, 0.3293], ["O", "4e", 0.0332, 0.2286, 0.7477], ["O", "4e", 0.1134, 0.7366, 0.5366], ["O", "4e", 0.1891, 0.0033, 0.6064], ["O", "4e", 0.3185, 0.7228, 0.3824], ["O", "4e", 0.3218, 0.2366, 0.9779], ["O", "4e", 0.3334, 0.0002, 0.3911], ["O", "4e", 0.4329, 0.0104, 0.1414], ["O", "4e", 0.4759, 0.2418, 0.7659]], "relaxed_in": "r²SCAN", "starting_structure": "a calculated one from the Materials Project"}, "ground_state": {"method": "r²SCAN", "program": "dft", "energy_above_hull_meV_per_atom": 22, "magnetic_order": "none"}, "notes_on_the_results": {"notes": ["Without the coupling, neither edge is a threefold level that lies clear of the other bands, so no split-off energy is given."]}, "run_times": {"this_property": ["r²SCAN+SOC single point with band energies (60 atoms, 12 k-points, with a search for the band edges over many further k-points): 58 s on 16 vCPUs (AMD EPYC)."]}}